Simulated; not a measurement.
{"formula": "SnNb2O6", "space_group": "C2/c", "property": "Raman spectrum", "method": {"name": "harmonic modes at Γ, from force constants, Born charges and Raman tensors by perturbation theory in r²SCAN, with Placzek's formula for a powder's areas at 532 nm and 300 K, off resonance", "program": "The DFT code, with our own scripts for the modes, their symmetries and their areas", "known_error": "In our tests on 40 insulators, half of 110 measured Raman lines were met within 1.4%, and nine in ten within 7%; the line of largest area was the one that is measured strongest in 8 of 10 crystals (whose spectra we took from memory), and no efficiency was set against a measured one."}, "notes": ["Strongest means of largest area. Widths aren't calculated, and a narrow line may stand taller.", "Only a few kinds of bond are examined in naming a mode's motion, so it may also stretch others.", "The values leave out spin–orbit coupling.", "The remaining notes are on the crystal's structure and ground state.", "The gap in r²SCAN is typically 20 to 30% too narrow, by our tests."], "caution": "Some of these results are doubtful; see the notes after them.", "values": {"lines_allowed_by_symmetry": 27, "strongest_line_cm-1": 782, "strongest_line_percent_of_area": 38, "strongest_line_efficiency_1e-9_per_cm_per_sr": 4300, "total_efficiency_1e-9_per_cm_per_sr": 11000, "lines": [{"frequency_cm-1": 79, "symmetry": "Bg", "area_percent_of_strongest": 2, "kinetic_energy_and_motion": "Sn 99%"}, {"frequency_cm-1": 101, "symmetry": "Bg", "area_percent_of_strongest": 2, "kinetic_energy_and_motion": "Sn 73%, Nb 21%"}, {"frequency_cm-1": 102, "symmetry": "Ag", "area_percent_of_strongest": 13, "kinetic_energy_and_motion": "Nb 61%, O 34%"}, {"frequency_cm-1": 132, "symmetry": "Bg", "area_percent_of_strongest": 8, "kinetic_energy_and_motion": "Nb 88%"}, {"frequency_cm-1": 138, "symmetry": "Ag", "area_percent_of_strongest": 14, "kinetic_energy_and_motion": "Sn 56%, Nb 29%, O 15%"}, {"frequency_cm-1": 161, "symmetry": "Ag", "area_percent_of_strongest": 8, "kinetic_energy_and_motion": "O 64%, Nb 18%, Sn 18%"}, {"frequency_cm-1": 184, "symmetry": "Bg", "area_percent_of_strongest": 2, "kinetic_energy_and_motion": "Nb 44%, O 44%"}, {"frequency_cm-1": 203, "symmetry": "Ag", "area_percent_of_strongest": 2, "kinetic_energy_and_motion": "O 51%, Nb 44%"}, {"frequency_cm-1": 218, "symmetry": "Bg", "area_percent_of_strongest": 2, "kinetic_energy_and_motion": "O 78%, Nb 15%"}, {"frequency_cm-1": 222, "symmetry": "Ag", "area_percent_of_strongest": 16, "kinetic_energy_and_motion": "O 76%, Nb 19%"}, {"frequency_cm-1": 245, "symmetry": "Ag", "area_percent_of_strongest": 1, "kinetic_energy_and_motion": "Nb 68%, O 23%"}, {"frequency_cm-1": 252, "symmetry": "Bg", "area_percent_of_strongest": 9, "kinetic_energy_and_motion": "O 79%, Nb 18%"}, {"frequency_cm-1": 268, "symmetry": "Bg", "area_percent_of_strongest": "<1", "kinetic_energy_and_motion": "O 57%, Nb 43%"}, {"frequency_cm-1": 302, "symmetry": "Ag", "area_percent_of_strongest": 7, "kinetic_energy_and_motion": "O 93%"}, {"frequency_cm-1": 333, "symmetry": "Bg", "area_percent_of_strongest": "<1", "kinetic_energy_and_motion": "O 89%"}, {"frequency_cm-1": 352, "symmetry": "Ag", "area_percent_of_strongest": 5, "kinetic_energy_and_motion": "O 90%"}, {"frequency_cm-1": 370, "symmetry": "Ag", "area_percent_of_strongest": 12, "kinetic_energy_and_motion": "O 85%, Nb 15%"}, {"frequency_cm-1": 376, "symmetry": "Bg", "area_percent_of_strongest": 1, "kinetic_energy_and_motion": "O 62%, Nb 38%"}, {"frequency_cm-1": 417, "symmetry": "Bg", "area_percent_of_strongest": "<1", "kinetic_energy_and_motion": "O 99%"}, {"frequency_cm-1": 420, "symmetry": "Ag", "area_percent_of_strongest": 5, "kinetic_energy_and_motion": "O 98%; stretches Nb–O"}, {"frequency_cm-1": 450, "symmetry": "Bg", "area_percent_of_strongest": 2, "kinetic_energy_and_motion": "O 92%; stretches Nb–O"}, {"frequency_cm-1": 549, "symmetry": "Bg", "area_percent_of_strongest": 3, "kinetic_energy_and_motion": "O 97%; stretches Nb–O"}, {"frequency_cm-1": 566, "symmetry": "Ag", "area_percent_of_strongest": 24, "kinetic_energy_and_motion": "O 95%; stretches Nb–O"}, {"frequency_cm-1": 606, "symmetry": "Bg", "area_percent_of_strongest": 5, "kinetic_energy_and_motion": "O 88%; stretches Nb–O"}, {"frequency_cm-1": 670, "symmetry": "Ag", "area_percent_of_strongest": 16, "kinetic_energy_and_motion": "O 87%; stretches Nb–O"}, {"frequency_cm-1": 782, "symmetry": "Ag", "area_percent_of_strongest": 100, "kinetic_energy_and_motion": "O 88%; stretches Nb–O"}, {"frequency_cm-1": 895, "symmetry": "Bg", "area_percent_of_strongest": "<1", "kinetic_energy_and_motion": "O 98%; stretches Nb–O"}], "optical_modes_by_where_symmetry_allows_them": {"Raman": "13Ag + 14Bg", "infrared": "12Au + 12Bu"}, "mean_electronic_permittivity": 6.22}, "structure": {"cell": {"a": 17.168, "b": 4.892, "c": 5.586, "beta": 91.4}, "sites": [["Sn", "4e", 0, 0.2273, 0.25], ["Nb", "8f", 0.1699, 0.2407, 0.6749], ["O", "8f", 0.0729, 0.0804, 0.5931], ["O", "8f", 0.1435, 0.4605, 0.9267], ["O", "8f", 0.2192, 0.0607, 0.3508]], "relaxed_in": "r²SCAN", "starting_structure": "a measured one from the Crystallography Open Database"}, "ground_state": {"method": "r²SCAN", "program": "dft", "energy_above_hull_meV_per_atom": 0, "magnetic_order": "none"}, "notes_on_the_results": {"notes": ["In the vibration at 782 cm⁻¹, with the largest move of an atom taken as 0.1 Å, the first-order changes of length include −0.02 to +0.11 Å for Nb–O (1.84 to 2.20 Å long, and changing most at 1.89) and −0.08 to −0.05 Å for Sn–O (2.16 to 2.37 Å long, and changing most at 2.16).", "With a least direct gap of only 2.04 eV in r²SCAN, the Raman strengths are rough, and in our test a gap of 1.2 eV gave ZnO the wrong strongest line. They grow fast as a gap narrows, so any error in the gap shows in them, and a laser of 2.33 eV that is near the real gap, or above it, gives other strengths, by resonance.", "A separate calculation of its harmonic spectrum, by frozen waves, found no imaginary mode at its own wavevectors."]}, "run_times": {"this_property": ["r²SCAN DFPT Γ-point phonons, permittivity and Born charges with their ground state (18 atoms, 72 k-points, further k-points of its own for the field's response): 53 s on 16 vCPUs (Intel Xeon).", "r²SCAN DFPT Γ-point phonons with their ground state (18 atoms, 270 k-points): 3.0 min on 16 vCPUs (Intel Xeon).", "r²SCAN DFPT Raman tensors and χ⁽²⁾ with their ground state (18 atoms, 36 k-points, further k-points of its own for the field's response): 96 s on 16 vCPUs (AMD EPYC).", "Together these used 87 vCPU-minutes."]}}